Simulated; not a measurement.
{"formula": "Na6CaI8", "space_group": "Fm-3m", "property": "electric field gradients and quadrupole couplings", "method": {"name": "r²SCAN+rVV10", "program": "dft", "known_error": "In our tests on 74 crystals, 83 quadrupole couplings of various elements lay typically 10% from the measured ones, and within 25% four times in five, though small ones can be far off."}, "notes": ["The gradients are for atoms at rest. Vzz is the tensor's principal value of largest size. A coupling is the size of eQVzz/h, for the isotope's tabulated quadrupole moment Q (Stone, IAEA, INDC(NDS)-0833, 2021). A site's number counts its element's sites in the structure's order.", "Spin–orbit coupling is left out, which can move the gradients at and beside I. In our tests it moved some heavy elements' by next to nothing, and Bi's in Bi₂Se₃ by over half.", "The remaining notes are on the crystal's structure and ground state.", "The gap of a halide in r²SCAN+rVV10 is typically 25 to 35% too narrow, by our tests.", "With spin–orbit coupling a gap in r²SCAN+rVV10 is usually too narrow, so it needn't be nearer the real one than the gap without."], "values": {"sites": {"Na": {"Vzz_1e21_V_per_m2": 0.014, "asymmetry": 0.11, "isotope": "23Na", "quadrupole_coupling_size_MHz": 0.035, "highest_NQR_line_MHz": 0.018}, "Ca": {"Vzz_1e21_V_per_m2": 0.0}, "I1": {"Vzz_1e21_V_per_m2": 0.0}, "I2": {"Vzz_1e21_V_per_m2": -0.31, "asymmetry": 0.0, "Vzz_axis": "along ⟨100⟩ (towards a neighbouring Ca)", "isotope": "127I", "quadrupole_coupling_size_MHz": 5.22, "highest_NQR_line_MHz": 1.56}}}, "structure": {"cell": {"a": 12.767}, "sites": [["Na", "24d", 0, 0.25, 0.25], ["Ca", "4a", 0, 0, 0], ["I", "8c", 0.25, 0.25, 0.25], ["I", "24e", 0.2459, 0, 0]], "relaxed_in": "r²SCAN+rVV10", "starting_structure": "a calculated one from the Alexandria database"}, "ground_state": {"method": "r²SCAN+rVV10", "program": "dft", "energy_above_hull_meV_per_atom": 1, "magnetic_order": "none"}, "notes_on_the_results": {"notes": ["By Löwdin's projections, I2's p orbital along the axis of Vzz holds 1.86 electrons, and the two across it 1.88 each on average. These counts move charge from anions to cations, so they compare only between sites with like neighbours, and to about 0.03 electron. In our tests an imbalance of under 0.2 electron followed the gradient poorly."]}, "run_times": {"this_property": ["r²SCAN+rVV10 single point with electric field gradients (15 atoms, 4×4×4 k-mesh): 19 s on 4 vCPUs (AMD EPYC).", "r²SCAN+rVV10 single point (15 atoms, 4×4×4 k-mesh): 19 s on 4 vCPUs (AMD EPYC).", "Together these used 2.5 vCPU-minutes."]}}